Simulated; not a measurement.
{"formula": "SiB6", "space_group": "Pm-3m", "property": "relaxed structure and ground state", "method": {"name": "vdW-DF-cx", "program": "VASP 6.6.1", "in_general": "The crystal is relaxed with density functional theory in VASP, a plane-wave PAW code, using vdW-DF-cx, a nonlocal van der Waals functional, with spin. DFT starts from a learned potential's guess (PET-MAD or PET-OMat) where that lies near the starting structure, and from the starting structure too where the guess goes far. A few collinear magnetic orders are tried wherever a moment survives, and the relaxation keeps the starting symmetry unless such an order lowers it. All this is at 0 K, for perfectly ordered crystals, without zero-point energy, spin–orbit coupling or a Hubbard U. VASP gives the energies, forces and stresses, and our own optimiser moves the atoms and the cell, with the stress corrected for the finite cutoff."}, "caution": "Some of these results are doubtful; see the notes after them.", "structure": {"cell": {"a": 4.134}, "sites": [["Si", "1a", 0, 0, 0], ["B", "6f", 0.1995, 0.5, 0.5]], "relaxed_in": "vdW-DF-cx", "starting_structure": "a calculated one from the Materials Project", "before_relaxation": {"space_group": "Pm-3m", "cell": {"a": 4.134}, "sites": [["Si", "1a", 0, 0, 0], ["B", "6f", 0.2, 0.5, 0.5]]}}, "values": {"volume_Å3_per_atom": 10.09, "density_g_per_cm3": 2.18, "formation_energy_eV_per_atom": 0.458, "band_gap_eV": 0.0, "magnetic_order": "none"}, "notes_on_the_results": {"notes": ["Relaxed SiB₆: space group Pm-3m, 7 atoms in the primitive cell, 10.09 Å³ per atom, 2.18 g/cm³", "Neighbours: Si has 24 B at 3.04 Å. B has 5 B (1 at 1.65 and 4 at 1.76 Å).", "Formation energy: 0.458 eV per atom, from Si (space group Fd-3m) and α-rhombohedral B (space group R-3m).", "Magnetism: no moments survive from a start with parallel spins.", "Band gap (vdW-DF-cx): none, or under 0.05 eV, as the valence and conduction bands touch or nearly do. They are at most 0.01 eV apart, and the search goes no further. The density of states at the Fermi level, averaged over about 0.1 eV, is 0.03 per eV per atom."], "on_the_method": {"caveats": ["This cubic structure comes from an early report, and calculations find it mechanically unstable. Real SiB₆ is a far larger, disordered orthorhombic crystal."]}}, "run_times": {"this_calculation": ["The learned potential PET-MAD, first guess at the structure, which DFT may not use (7 atoms): 17 s on 4 vCPUs (AMD EPYC).", "VASP, vdW-DF-cx single point (7 atoms, 5×5×5 k-mesh, spin-polarised, light settings): 12 s on 16 vCPUs (AMD EPYC).", "The learned potential PET-OMat, finite-difference Hessian to precondition DFT's relaxation, 3 runs (7 atoms): 9 to 12 s each on 4 vCPUs (AMD EPYC), summing to 31 s.", "VASP, vdW-DF-cx relaxation, 3 runs (7 atoms): from 27 s (7×7×7 k-mesh, 3 steps) to 46 s (686 k-points, 3 steps) on 16 vCPUs, summing to 1.7 min.", "VASP, vdW-DF-cx single point with band energies (7 atoms, 686 k-points, bands at 302 k-points): 48 s on 16 vCPUs (Intel Xeon).", "Together these used 46 vCPU-minutes."]}}